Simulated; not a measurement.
{"formula": "RbNaOsCl6", "space_group": "C2", "property": "effective masses", "method": {"name": "r²SCAN+rVV10 without spin–orbit coupling or phonons, as the bare bands' conductivity masses, averaged over each edge's carriers at 300 K", "program": "The DFT code and BoltzTraP2 26.3.1"}, "notes": ["A carrier's mass is the harmonic mean over directions.", "The distance to the next band is the least at one k-point, among the states within 0.1 eV of the edge.", "Spin–orbit coupling on its heavy atoms can change the masses markedly.", "The moments are held in their order, which a real crystal may have lost at 300 K. Another order, even of nearly the same energy, can halve or double a heavy mass.", "Values are capped at 50 mₑ. A heavier mass is only rough, and the interpolation's noise can make it far too light.", "The remaining notes are on the crystal's structure and ground state.", "Without a U, the gap in r²SCAN+rVV10 of a compound with moments on an open d shell can be several times too narrow.", "The magnetic orders were compared without spin–orbit coupling, which is strong on Os, and can change which is lowest.", "r²SCAN+rVV10 can choose the wrong magnetic order, or give one to a crystal that really has none."], "caution": "Some of these results are doubtful; see the notes after them.", "values": {"electron_mass_mₑ": 32, "electron_masses_by_direction_mₑ": {"at 3° from a": 14, "at 3° from the normal to the ab plane": "over 50", "along b": "over 50"}, "electron_density_of_states_mass_mₑ": 17, "effective_density_of_conduction_states_at_300_K_per_cm3": 1.8e+21, "distance_to_the_next_conduction_band_of_its_spin_eV": 0.0, "hole_mass_mₑ": 9.1, "hole_masses_by_direction_mₑ": {"along a": 3.1, "along c": "over 50", "along b": "over 50"}, "hole_density_of_states_mass_mₑ": 10, "effective_density_of_valence_states_at_300_K_per_cm3": 8e+20, "distance_to_the_next_valence_band_of_its_spin_eV": 0.48}, "structure": {"cell": {"a": 6.918, "b": 11.239, "c": 6.883, "beta": 91.54}, "sites": [["Rb", "2a", 0, 0, 0], ["Na", "2b", 0, 0.6831, 0.5], ["Os", "2b", 0, 0.3348, 0.5], ["Cl", "4c", 0.146, 0.484, 0.6888], ["Cl", "4c", 0.1576, 0.1915, 0.692], ["Cl", "4c", 0.2401, 0.8289, 0.7137]], "relaxed_in": "r²SCAN+rVV10", "starting_structure": "a calculated one from the Alexandria database"}, "ground_state": {"method": "r²SCAN+rVV10", "program": "dft", "energy_above_hull_meV_per_atom": 75, "magnetic_order": "antiferromagnetic"}, "notes_on_the_results": {"notes": ["Electrons: 14.0 mₑ at 3° from a, 78 at 3° from the normal to the ab plane and 100 along b, with a harmonic mean of 31.8. Their density-of-states mass, with all bands and valleys, is 17.2 mₑ. At the edge's own wavevector, the next band of its spin lies 0.02 eV higher. Among the states within 0.1 eV of the edge, that vertical distance falls to zero.", "Holes: 3.09 mₑ along a, 450 along c and 470 along b, with a harmonic mean of 9.14. Their density-of-states mass, with all bands and valleys, is 10.0 mₑ. At the edge's own wavevector, the next band of its spin lies 0.48 eV lower. Among the states within 0.1 eV of the edge, that vertical distance is no smaller.", "The gap of these bands, 0.49 eV, is well under HSE06's, 1.65, so their edges may be other states than the real ones, or have other shapes.", "The magnetic cell is twice as large as the crystal's primitive cell. That folds the bands, so the next band can be the same one, brought from another wavevector.", "The remaining notes are on the crystal's structure and ground state.", "The crystal's relaxation began in space group P312 with 9 atoms in the primitive cell, and didn't keep that symmetry.", "By the formula's charges, its Os has four 5d electrons, and in an octahedron spin–orbit coupling usually leaves such an ion with no moment (J = 0). So the real crystal may well have no moments on Os, and no order of them. In our tests K₂OsBr₆ and Ba₂YIrO₆ kept their moments even with the coupling, though both are really non-magnetic (Warzanowski et al., doi:10.1103/PhysRevB.108.125120, 2023; and Hammerath et al., arXiv:1707.06027, 2017)."], "on_the_method": {"known_error": "We have no test on magnets or on bands as narrow as its electrons' and holes', whose masses depend strongly on the functional, and whose real carriers often hop as small polarons."}}, "run_times": {"this_property": ["r²SCAN+rVV10 single point with band energies, 4 runs (18 atoms, 90 k-points, spin-polarised): from 68 s (bands at 33 k-points) to 3.4 min (bands at 320 k-points) on 16 vCPUs (Intel Xeon), summing to 9.1 min.", "BoltzTraP2, band interpolation and Boltzmann transport (18 atoms, 8 bands, 155 irreducible k-points): 3 s on 4 vCPUs (Intel Xeon).", "Together these used 2.4 vCPU-hours."]}}